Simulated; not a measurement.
{"formula": "K3Ag2F7", "space_group": "Ccce", "property": "band gap", "method": {"name": "HSE06, without phonons or spin–orbit coupling", "program": "dft", "known_error": "In our tests HSE06 closed several narrow gaps, of up to 0.3 eV, and an optical one of 0.75 eV. A zero can also be false where the real crystal has a lower symmetry."}, "notes": ["The calculation keeps the crystal's symmetry, so it could miss a gap that needs orbitals or charges to order, or atoms to pair."], "caution": "The crystal's structure or ground state is in some doubt; see the notes after the results.", "structure": {"origin_choice": 2, "cell": {"a": 6.115, "b": 21.645, "c": 6.114}, "sites": [["K", "4a", 0, 0.25, 0.25], ["K", "8f", 0, 0.0671, 0.25], ["Ag", "8f", 0, 0.651, 0.25], ["F", "4b", 0, 0.25, 0.75], ["F", "8f", 0, 0.5507, 0.25], ["F", "16i", 0.2357, 0.1542, 0.0138]], "relaxed_in": "r²SCAN", "starting_structure": "a measured one from the Crystallography Open Database"}, "values": {"band_gap_eV": 0.0}, "ground_state": {"method": "r²SCAN", "program": "dft", "energy_above_hull_meV_per_atom": 15, "band_gap_eV": 0.0, "magnetic_order": "none"}, "notes_on_the_results": {"notes": ["The remaining notes are on the crystal's structure and ground state.", "By the formula's charges, there are holes on its Ag or its anions, which r²SCAN may spread too far. So the real crystal may have moments or a gap, as most other salts with such holes do in our calculations."]}, "run_times": {"this_property": ["HSE06 single point with band energies (24 atoms, 60 k-points, bands at 9 k-points): 5.4 min on 32 vCPUs (AMD EPYC).", "HSE06 single point (24 atoms, 60 k-points): 2.4 min on 32 vCPUs (AMD EPYC).", "Together these used 4.2 vCPU-hours."]}}